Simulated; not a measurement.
{"formula": "HfTi2Bi", "space_group": "P4/mmm", "property": "magnetic ordering temperature, exchange couplings and magnons", "method": {"name": "r²SCAN linear response, with a classical Monte Carlo", "program": "The DFT code and UppASD 6.0.2"}, "notes": ["The spins are turned slightly, with all the electrons free to relax, and the energy is mapped on E = −Σ J e·e over pairs of unit vectors, so a positive J favours parallel spins.", "The model leaves out anisotropy, which can hold a collinear order against a small gain.", "The Curie–Weiss temperature is much rougher than an ordering temperature, and can have the wrong sign where couplings compete.", "A coupling's neighbours are the number of such pairs that an atom of its first site has, on average.", "The values leave out spin–orbit coupling.", "The remaining notes are on the crystal's structure and ground state.", "r²SCAN can give a metal moments that are too large, or that the real one lacks, and can choose the wrong order."], "caution": "Some of these results are doubtful; see the notes after them.", "structure": {"cell": {"a": 4.579, "c": 3.819}, "sites": [["Hf", "1a", 0, 0, 0], ["Ti", "2e", 0, 0.5, 0.5], ["Bi", "1c", 0.5, 0.5, 0]], "relaxed_in": "r²SCAN", "starting_structure": "a calculated one from the Alexandria database"}, "values": {"neel_temperature_K": null, "mean_field_temperature_K": null, "curie_weiss_temperature_K": -859, "model_keeps_the_order": false, "magnon_bandwidth_meV": null, "mean_spins_with_what_they_induce_μB": {"Ti": 1.41}, "chief_couplings": [{"pair": "Ti–Ti", "distance_Å": 3.24, "neighbours": 4, "spins": "opposed", "J_meV": -14.7}, {"pair": "Ti–Ti", "distance_Å": 3.82, "neighbours": 2, "spins": "opposed", "J_meV": -29.6}, {"pair": "Ti–Ti", "distance_Å": 4.58, "neighbours": 2, "spins": "parallel", "J_meV": -9.3}, {"pair": "Ti–Ti", "distance_Å": 4.58, "neighbours": 2, "spins": "parallel", "J_meV": -0.5}, {"pair": "Ti–Ti", "distance_Å": 5.01, "neighbours": 8, "spins": "parallel", "J_meV": -0.7}, {"pair": "Ti–Ti", "distance_Å": 5.96, "neighbours": 4, "spins": "opposed", "J_meV": -16.2}, {"pair": "Ti–Ti", "distance_Å": 5.96, "neighbours": 4, "spins": "opposed", "J_meV": -1.5}, {"pair": "Ti–Ti", "distance_Å": 7.52, "neighbours": 8, "spins": "opposed", "J_meV": 2.3}, {"pair": "Ti–Ti", "distance_Å": 7.64, "neighbours": 2, "spins": "parallel", "J_meV": 3.5}]}, "ground_state": {"method": "r²SCAN", "program": "dft", "energy_above_hull_meV_per_atom": 63, "magnetic_order": "antiferromagnetic"}, "notes_on_the_results": {"notes": ["The state that began with all its spins parallel has moments of quite other sizes, and lies 64 meV per spin above this order in r²SCAN, which is far less than in the model. So its spins don't follow the model, and none of these values can be relied on.", "In this calculation it is a metal.", "All of one atom's couplings add up to: Ti +139 meV. In such a sum each counts as positive where it favours this order. The model fades them out between 12 and 24 Å, and each sum is of the faded ones, though the chief couplings are given whole. In the model, parallel spins lie 181 meV per spin above this order, with the structure held.", "Cooled in UppASD, the model ends in a spiral or canted state, 16 meV per spin below this order. That gain is 19.1% of the cooled state's energy. In that state the Ti–Ti pairs at 3.24 Å that are opposed in this order have a mean cosine of −0.01, and the Ti–Ti pairs at 5.96 Å that are opposed in this order have a mean cosine of −0.02.", "In a classical Monte Carlo (UppASD) the cooled state orders at 519 K, against 671 K in mean field. Since that state isn't the collinear order that was calculated, neither of its temperatures is given as a value. Couplings from small turns may not hold so far from the calculated order, so they suggest only that turning some spins would lower it.", "The response is on a k-mesh of 576 points, with a smearing of 0.1 eV.", "A metal's distant couplings converge slowly. In our test on 142 metals of up to 16 atoms, by the force theorem, a k-mesh 1.5 times as fine, with the couplings faded out by 36 Å, changed the mean-field temperature by a median 1%. It changed those stiffnesses and magnon speeds that we would give as values by a median 3%, and one in ten by over 14%, and it reversed the order's stability against small turns in 9 of the metals."]}, "run_times": {"this_property": ["r²SCAN single point (8 atoms, 100 k-points, spin-polarised, light settings): 11 s on 4 vCPUs (Intel Xeon).", "r²SCAN single point with exchange couplings (8 atoms, 576 k-points, spin-polarised): 20 min on 8 vCPUs (Intel Xeon).", "UppASD, classical Heisenberg Monte Carlo temperature scan with the model's ground state (4 spins and 2,936 couplings per cell, supercells of some thousands of spins): 7.9 min on 4 vCPUs (AMD EPYC).", "Together these used 3.2 vCPU-hours."]}}